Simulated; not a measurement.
{"formula": "La2O3", "space_group": "P-3m1", "property": "relaxed structure and ground state", "method": {"name": "PBEsol", "program": "dft", "in_general": "The crystal is relaxed with density functional theory in a plane-wave PAW code, using PBEsol, a GGA functional, with spin. DFT starts from a learned potential's guess (PET-MAD or PET-OMat) where that lies near the starting structure, and from the starting structure too where the guess goes far. A few collinear magnetic orders are tried wherever a moment survives, and the relaxation keeps the starting symmetry unless such an order lowers it. All this is at 0 K, for perfectly ordered crystals, without zero-point energy, spin–orbit coupling, a Hubbard U or long-range dispersion forces."}, "structure": {"cell": {"a": 3.906, "c": 6.04}, "sites": [["La", "2d", "1/3", "2/3", 0.2454], ["O", "1a", 0, 0, 0], ["O", "2d", "1/3", "2/3", 0.646]], "relaxed_in": "PBEsol", "starting_structure": "a calculated one from the Materials Project", "before_relaxation": {"space_group": "P-3m1", "cell": {"a": 3.931, "c": 6.112}, "sites": [["La", "2d", "1/3", "2/3", 0.2462], ["O", "1a", 0, 0, 0], ["O", "2d", "1/3", "2/3", 0.6459]]}}, "values": {"volume_Å3_per_atom": 15.96, "density_g_per_cm3": 6.78, "formation_energy_eV_per_atom": -3.464, "band_gap_eV": 3.77, "least_direct_gap_eV": 3.86, "magnetic_order": "none"}, "notes_on_the_results": {"notes": ["Relaxed La₂O₃: space group P-3m1, 5 atoms in the primitive cell, 15.96 Å³ per atom, 6.78 g/cm³", "Neighbours: La has 7 O (3 at 2.35, 1 at 2.42 and 3 at 2.70 Å) [1 more O at 3.62 Å]. O1 has 6 La at 2.70 Å. O2 has 4 La (3 at 2.35 and 1 at 2.42 Å). The shortest La–La distance is 3.72 Å.", "Formation energy: −3.464 eV per atom, from double hcp La (space group P6_3/mmc) and O₂ molecules.", "Magnetism: no moments survive from a start with parallel spins.", "Band gap (PBEsol): 3.77 eV, indirect, from a point near k = (0.25, 0.26, 0.5) to K. The least direct gap is 3.86 eV, at K. Here k is in the reciprocal axes of the conventional cell."]}, "run_times": {"this_calculation": ["PBEsol single point, 2 runs (5 atoms): 4 s (144 k-points, spin-polarised) and 4 s (576 k-points) on 4 vCPUs (AMD EPYC).", "PBEsol relaxation (5 atoms, 144 k-points, 6 steps): 4 s on 4 vCPUs (AMD EPYC).", "PBEsol single point with band energies, 4 runs (5 atoms, 144 k-points): from 3 s (bands at 44 k-points) to 4 s (bands at 21 k-points) on 4 vCPUs (AMD EPYC), summing to 15 s.", "Together these used 1.8 vCPU-minutes."]}}